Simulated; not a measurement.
{"formula": "Tl3RuBr7", "space_group": "P1", "property": "refractive index and optical absorption", "method": {"name": "r²SCAN+rVV10 by independent particles, moved to HSE06's gap, without excitons, local fields, phonons or spin–orbit coupling", "program": "dft", "known_error": "We have no test on magnets, and in our tests on 54 other crystals with direct gaps over 1.2 eV, it missed the refractive index measured below the gap by 3% on average."}, "notes": ["Spin–orbit coupling, which is left out, may change the gap and this spectrum.", "The onsets share the error of HSE06's gap. In our one test on a magnet of a 4d or 5d metal HSE06's gap was about 2 eV wider than the measured one, and in 44 magnetic insulators of 3d metals it missed by 0.7 eV on average.", "The remaining notes are on the crystal's structure and ground state.", "Without a U, the gap in r²SCAN+rVV10 of a compound with moments on an open d shell can be several times too narrow.", "The magnetic orders were compared without spin–orbit coupling, which is strong on Ru, and can change which is lowest.", "r²SCAN+rVV10 can choose the wrong magnetic order, or give one to a crystal that really has none."], "caution": "Some of these results are doubtful; see the notes after them.", "structure": {"cell": {"a": 6.113, "b": 7.085, "c": 8.24, "alpha": 78.08, "beta": 72.61, "gamma": 78.26}, "sites": [["Tl", "1a", 0, 0, 0], ["Tl", "1a", 0.0681, 0.8644, 0.552], ["Tl", "1a", 0.5278, 0.4087, 0.7702], ["Ru", "1a", 0.0347, 0.437, 0.2748], ["Br", "1a", 0.1002, 0.3541, 0.573], ["Br", "1a", 0.3228, 0.1478, 0.181], ["Br", "1a", 0.3391, 0.6377, 0.1753], ["Br", "1a", 0.5446, 0.9459, 0.7792], ["Br", "1a", 0.73, 0.2355, 0.3722], ["Br", "1a", 0.7447, 0.7257, 0.3707], ["Br", "1a", 0.9662, 0.5172, 0.9783]], "relaxed_in": "r²SCAN+rVV10", "starting_structure": "a calculated one from the Alexandria database"}, "values": {"refractive_index_at_long_wavelengths": 2.54, "electronic_permittivity": 6.43, "refractive_index_at_589_nm": 2.5, "refractive_index_at_589_nm_by_polarisation": {"at 53° from a": 2.6, "at 38° from a": 2.48, "at 31° from b": 2.69}, "birefringence_at_long_wavelengths": 0.412, "birefringence_at_589_nm": 0.213, "abbe_number": null, "onset_of_direct_absorption_at_1_per_μm_eV": 1.44, "onset_above_band_gap_eV": 0.22, "onset_of_direct_absorption_at_10_per_μm_eV": 1.44, "direct_absorption_at_589_nm_per_μm": 18, "efficiency_of_an_ideal_solar_cell_0.5_μm_thick_by_direct_absorption_percent": 26.2}, "ground_state": {"method": "r²SCAN+rVV10", "program": "dft", "energy_above_hull_meV_per_atom": 48, "magnetic_order": "antiferromagnetic"}, "notes_on_the_results": {"notes": ["Every transition is moved up by 1.01 eV, which makes the least direct gap 1.44 eV, as in HSE06. The band gap in HSE06 is 1.21 eV, and without phonons nothing is absorbed between the two.", "The transition across r²SCAN+rVV10's least direct gap is weak: its Kane energy 2|p|²/m is 0.09 eV, as a mean over polarisations. No transition at that point up to 3.0 eV higher has a mean Kane energy of 1 eV. But absorption is strong just above that gap, so the transition across the least direct gap doesn't describe the edge.", "Some polarisation reaches 1 per μm at 1.44 eV, and at 1.86 eV all of them do, a spread of 0.42 eV. The first polarisation lies at 25° from a and the last at 38° from a, 61° apart.", "Up to 8 eV, the mean ε₂, smoothed by 0.1 eV, has peaks of 3.9 at 2.1 eV and 7.9 at 6.1 eV.", "Light of 589 nm lies above the direct gap, so the index there is the real part of a complex one, which we haven't tested and which can change fast with the wavelength. The mean index doesn't rise from 656 nm to 486, where it is 2.89 and 2.45, so it has no Abbe number.", "Sunlight (AM1.5G) offers 39.3 mA/cm² above the band gap of 1.21 eV, of which a film 500 nm thick on a mirror, with no reflection at its front, absorbs 31.2 by direct transitions. With only the radiative loss of a perfect absorber with that gap, a film's efficiency would be 26.2%. That is as uncertain as the absorption near the edge.", "The shift exceeds the gap that it corrects, so the strength of the absorption near the edge is uncertain. Where that absorption is strong, the index is uncertain too, even at long wavelengths. In a magnet one shift for all transitions is crude, and those within an ion's own shell, which colour many such crystals, are missing. With Tl, spin–orbit coupling could lower the edge by anything from almost nothing to about 1.2 eV, and no value from this spectrum is corrected for that. If p, d or f levels of Tl form a band edge, spin–orbit coupling mixes them, which can brighten a weak or forbidden transition, though not one that parity forbids, and can shrink the spread between polarisations.", "The remaining notes are on the crystal's structure and ground state.", "The crystal's relaxation began in space group Cm with 11 atoms in the primitive cell, and didn't keep that symmetry."]}, "run_times": {"this_property": ["HSE06 single point with band energies (22 atoms, 12 k-points, bands at 10 k-points, spin-polarised): 2.3 min on 32 vCPUs (Intel Xeon).", "r²SCAN+rVV10 single point with independent-particle optics (22 atoms, 144 k-points, 229 bands, k·p interpolation between the k-points, spin-polarised): 7.8 min on 16 vCPUs (Intel Xeon).", "r²SCAN+rVV10 single point with independent-particle optics (22 atoms, 144 k-points, 1 k-point for the optics, 39 empty bands, spin-polarised): 9.6 min on 16 vCPUs (Intel Xeon).", "Together these used 5.9 vCPU-hours."]}}